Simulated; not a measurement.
{"formula": "Sc6WO12", "space_group": "R-3", "property": "infrared spectrum", "method": {"name": "r²SCAN, from the harmonic vibrations at Γ and the Born charges", "program": "dft", "known_error": "In our tests of r²SCAN on 200 measured infrared and Raman lines of 41 crystals, half of the frequencies were within 1.6% and nine in ten within 7%, soft ones worst, but no intensity was compared with a measurement."}, "notes": ["By symmetry, the optical modes are 9Ag + 9Eg, seen in Raman spectra alone; and 9Au + 9Eu, seen in infrared spectra alone.", "The lines are at their harmonic, transverse frequencies. Stability away from Γ wasn't calculated. Only some are described one by one, mostly the strongest. Intensities are areas, averaged over directions and for a mole of the formula as it's written. A relative one has the largest as 100, and is null where symmetry forbids the line. Brackets give the direction of the field that is absorbed. Only the main shares of the kinetic energy are given. A line with no motion named may still stretch bonds.", "The values leave out spin–orbit coupling.", "The remaining notes are on the crystal's structure and ground state.", "In a wide-gap oxide of Ti, V, Nb, Ta, Mo or W, the gap in r²SCAN is typically 0 to 15% below the measured edge of absorption, by our tests."], "structure": {"cell": {"a": 9.242, "c": 8.728}, "sites": [["Sc", "18f", 0.0331, 0.2498, 0.639], ["W", "3a", 0, 0, 0], ["O", "18f", 0.0243, 0.1847, 0.8796], ["O", "18f", 0.0242, 0.2169, 0.3945]], "relaxed_in": "r²SCAN", "starting_structure": "a calculated one from the Materials Cloud three-dimensional crystals database, as copied in the data set Massive Atomic Diversity"}, "values": {"infrared_active_lines": 18, "strongest_line_cm-1": 464, "its_intensity_km_per_mol": 5488, "total_intensity_km_per_mol": 24850, "highest_polar_longitudinal_frequency_cm-1": 771, "lines": [{"frequency_cm-1": 135, "symmetry": "Eu (⊥ c)", "relative_intensity": 25, "raman_active": false, "kinetic_energy": "Sc 42%, O 35%, W 23%"}, {"frequency_cm-1": 183, "symmetry": "Eu (⊥ c)", "relative_intensity": 51, "raman_active": false, "kinetic_energy": "O 45%, Sc 34%, W 21%"}, {"frequency_cm-1": 264, "symmetry": "Eu (⊥ c)", "relative_intensity": 28, "raman_active": false, "kinetic_energy": "Sc 52%, O 39%"}, {"frequency_cm-1": 298, "symmetry": "Eu (⊥ c)", "relative_intensity": 24, "raman_active": false, "kinetic_energy": "O 50%, Sc 43%"}, {"frequency_cm-1": 322, "symmetry": "Au (∥ c)", "relative_intensity": 79, "raman_active": false, "kinetic_energy": "O 57%, Sc 40%"}, {"frequency_cm-1": 347, "symmetry": "Au (∥ c)", "relative_intensity": 24, "raman_active": false, "kinetic_energy": "O 61%, Sc 39%", "motion": "stretches Sc–O"}, {"frequency_cm-1": 370, "symmetry": "Eu (⊥ c)", "relative_intensity": 41, "raman_active": false, "kinetic_energy": "O 72%, Sc 27%", "motion": "stretches Sc–O"}, {"frequency_cm-1": 464, "symmetry": "Eu (⊥ c)", "relative_intensity": 100, "raman_active": false, "kinetic_energy": "O 81%, Sc 18%", "motion": "stretches Sc–O"}, {"frequency_cm-1": 628, "symmetry": "Eu (⊥ c)", "relative_intensity": 25, "raman_active": false, "kinetic_energy": "O 95%", "motion": "stretches Sc–O"}, {"frequency_cm-1": 840, "symmetry": "Ag", "relative_intensity": null, "raman_active": true, "kinetic_energy": "O 99%", "motion": "stretches W–O and Sc–O"}], "all_absorbing_lines_cm-1": [135, 163, 183, 188, 256, 264, 298, 322, 347, 370, 395, 413, 434, 464, 530, 581, 628, 630], "their_relative_intensities": [25, 3, 51, 1, 13, 28, 24, 79, 24, 41, 14, 1, 5, 100, 4, 3, 25, 10]}, "ground_state": {"method": "r²SCAN", "program": "dft", "energy_above_hull_meV_per_atom": 0, "magnetic_order": "none"}, "notes_on_the_results": {"notes": ["The Born charges, as means over directions and each element's atoms, are 3.99 for Sc, 8.00 for W and −2.66 for O."]}, "run_times": {"this_property": ["r²SCAN DFPT Γ-point phonons, permittivity and Born charges with their ground state (19 atoms, 54 k-points, 96-point k-mesh for the field's response in a reduced basis): 4.8 min on 16 vCPUs (AMD EPYC)."]}}